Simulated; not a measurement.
{"formula": "La4CBiTe", "space_group": "Cmcm", "property": "Bader charges", "method": {"name": "r²SCAN+rVV10, with Bader's analysis of the density", "program": "our DFT code", "known_error": "In our tests on over 100 crystals, our DFT code's and VASP's mean charges of an element differed by 0.01 e in the median, and by about 0.3 e at most, in perchlorates, where our DFT code's match a calculation with all the electrons."}, "notes": ["Sites are numbered by element in the order of the structure's list, and are given only where an element's atoms differ by 0.05 e or more.", "A Bader charge is not an oxidation state: in a salt it's usually smaller, and in an alloy it also counts how the atoms share the space.", "Our own script averages the atoms' charges, and gives any maximum of the density on a bond between two like atoms of a non-metal or metalloid to those atoms.", "Electrons between the atoms, as in an electride, count as an atom's unless the density has a maximum there.", "The values leave out spin–orbit coupling."], "caution": "The crystal's structure or ground state is in some doubt; see the notes after the results.", "values": {"mean_charges_e": {"La": 1.3, "C": -1.87, "Bi": -1.79, "Te": -1.54}, "charges_of_unlike_sites_e": {"La1": 1.49, "La2": 1.23, "La3": 1.24}, "mean_basin_volumes_Å3": {"La": 25.8, "C": 16.8, "Bi": 48.2, "Te": 44.9}}, "structure": {"cell": {"a": 7.009, "b": 17.533, "c": 6.93}, "sites": [["La", "4c", 0, 0.0836, 0.25], ["La", "4c", 0, 0.4166, 0.25], ["La", "8d", 0.25, 0.25, 0], ["C", "4c", 0, 0.2172, 0.25], ["Bi", "4c", 0, 0.6062, 0.25], ["Te", "4c", 0, 0.8891, 0.25]], "relaxed_in": "r²SCAN+rVV10", "starting_structure": "a calculated one from the Alexandria database"}, "ground_state": {"method": "r²SCAN+rVV10", "program": "our DFT code", "energy_above_hull_meV_per_atom": 104, "magnetic_order": "antiferromagnetic", "kind_of_order_is_decided_in_this_method": false}, "notes_on_the_results": {"notes": ["The remaining notes are on the crystal's structure and ground state.", "The crystal's relaxation moved far from the starting structure.", "The magnetic order is undecided, since the lowest states are too close to rank with confidence. Only some starts reach its moments, and DFT often gives such a metal moments that the real one lacks, so this one's may not be real."]}, "run_times": {"this_property": ["Our DFT code, r²SCAN+rVV10 single point with Bader charges (28 atoms, 100 k-points, spin-polarised): 3.2 min on 16 vCPUs (Intel Xeon)."]}}